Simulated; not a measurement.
{"material": "amorphous SiO₂/largely crystalline HfO₂ with an oxide layer of Th, at 10.9×10¹⁴ cations/cm²", "family": "thinner and thicker dipole layers between amorphous silica and largely crystalline hafnia", "design": {"dopant": "Th", "codopant": null, "share": 50, "cations": 12}, "added_cations_1e14_per_cm2": {"Th": 10.88}, "method": "Learned potentials made this structure. NEP89 quenched the two films, and PET-MAD relaxed them, and then, with every mass set to 25 u, melted the middle of the stack at 5000 K, held it at 3200 K for 4.5 ps, cooled it to 1400 K in 9 ps and then to 100 K, and relaxed it. r²SCAN at 500 eV (PAW, Γ point, dipole correction) then relaxed it for up to 12 steps, towards 0.12 eV/Å. Atoms tagged 0 stayed where the potentials put them, and those tagged 2 moved as one body. The undoped stacks' and crystalline oxides' values were calculated beforehand in the DFT code, with the same PAW files. A threshold shift is the vacuum step of a blank, which is the same stack with a layer of HfO₂, less this stack's. The blank's layer has as many cations as this one. What HSE06 adds to the blank is taken from a blank with eight. No cell was tested for whether bonds still join the silica to the hafnia.", "check_against_measurements": "At this dose the method failed its check. With La, Al and Y, mean shifts from the blank were 0.37 V off, where predicting no shift gives 0.29, though the three came out in the measured order. From the stack with no layer, which wasn't the check's zero, they were 0.20 V off. The measured values were interpolated or scaled from other doses, and the other elements and quantities are unchecked at this one. No measured shift was compared for Th.", "limits": "There is no silicon channel, gate metal or fixed charge, and the layer was put at the interface by hand. The potentials have no explicit long-range electrostatics. PET-MAD's energies favour large dipoles more than r²SCAN's do, so it probably exaggerates differences between layers. The slab's free faces can set its gap. The melt's height is fixed by an assumed volume for each oxide, which the added thickness mostly repeats.", "note": "This is one small glass. Its step scatters from glass to glass by 0.6 to 1.2 V, depending on the layer, so only the mean of many is a prediction. A state's shares are as the DFT code divides it among the atoms, and another division would give other shares.", "zero_of_the_shifts": "The blank only adds HfO₂ to HfO₂, which should shift nothing, yet its vacuum step lies 0.41 ± 0.05 V from that of the stack with no layer, for an unknown cause. So the zero of these shifts is unsure by about that much, and those from the blank were mostly more negative than the measured ones.", "threshold_shift_of_all_cells_V": {"mean": -0.515, "standard_error": 0.069, "cells": 127, "mean_from_the_stack_with_no_layer": -0.105}, "r2SCAN": {"vacuum_step_hafnia_less_silica_eV": -1.05, "slab_gap_eV": 4.011, "highest_filled_state_shares": {"O": 0.92, "Si": 0.0, "Hf": 0.01, "Th": 0.07}, "lowest_empty_state_shares": {"O": 0.39, "Si": 0.0, "Hf": 0.61, "Th": 0.0}, "threshold_shift_V": -0.42, "largest_force_left_eV_per_angstrom": 0.255, "dopants": {"Th": {"effective_coordination_number": 5.59, "oxygen_bond_angstrom": 2.343, "share_of_its_oxygens_on_Si": 0.39, "share_of_its_oxygens_on_Hf": 0.5}}, "Si_O_Si_bridges": 39, "oxygens_on_one_Si": 18, "O_O_bonds": 0}, "structure_from_the_learned_potentials": {"cell_angstrom": [10.5, 10.5, 31.0], "elements": "O O O O O Si Si O Si Si Si O Si Si O O O Si O Si Si O O Si Si Si O O O O O Si O O O O O O O O Si O O O Si O O O O O O O O Si O O O Si Si O Si Si Si O Si O Si O O O O O Hf O O O Hf O Hf O O O O O O O Hf O O O Hf Hf O O O O Hf O O O O O O Hf Hf O Hf O Hf O O Hf O O Hf Hf O O Hf O Hf O Hf O Hf O Hf O O Hf O Hf O O Hf O O O O O O O Hf Hf Th O O O O Th O Th O O Th O Th Th O O O Th O O O Th O Th O O O O O O Th O Th O O Th", "tags": "101011000000111100101101001100010011001110100001010111001011010010110110211222221212112212212221212111111112222111222112211211122212121221211211111111111111111111111111111111111111", "positions_angstrom": [[9.02, 4.665, 10.118], [6.463, 9.793, 5.144], [7.821, 5.03, 12.391], [7.145, 3.904, 5.525], [4.718, 5.11, 14.177], [9.257, 0.946, 8.887], [5.062, 9.721, 5.982], [4.737, 3.018, 6.068], [2.286, 0.317, 6.062], [1.471, 7.931, 7.331], [6.609, 5.971, 8.417], [3.157, 4.156, 7.798], [5.621, 1.678, 15.568], [7.542, 4.743, 10.842], [1.263, 7.998, 8.946], [6.285, 0.438, 12.08], [5.326, 6.929, 8.043], [5.747, 4.28, 6.26], [2.439, 5.77, 9.792], [3.699, 2.698, 7.258], [9.347, 10.434, 11.702], [8.604, 1.261, 12.516], [3.79, 0.089, 5.426], [7.276, 0.77, 13.383], [8.681, 3.822, 6.093], [6.807, 9.943, 8.411], [5.32, 8.634, 12.031], [3.113, 8.166, 10.799], [4.597, 8.189, 5.872], [6.177, 4.528, 7.81], [0.676, 4.201, 8.437], [3.724, 9.162, 11.93], [8.748, 3.639, 7.713], [8.982, 10.395, 5.205], [4.542, 2.888, 15.463], [6.785, 5.942, 10.014], [1.889, 9.407, 6.773], [8.011, 6.479, 7.696], [9.795, 2.279, 9.616], [7.613, 0.845, 8.758], [2.196, 4.307, 9.122], [4.516, 2.015, 8.477], [3.088, 8.971, 13.387], [9.978, 0.842, 7.421], [9.97, 1.032, 5.805], [5.452, 10.163, 7.521], [8.366, 7.775, 5.382], [1.795, 0.956, 14.662], [2.732, 6.909, 7.078], [2.424, 3.645, 14.244], [0.962, 0.732, 5.198], [9.882, 2.425, 15.46], [9.621, 10.399, 10.094], [1.891, 7.253, 10.243], [9.45, 2.54, 5.446], [2.49, 1.681, 6.935], [3.533, 0.248, 11.463], [7.912, 9.303, 5.723], [6.586, 9.413, 11.447], [6.457, 9.306, 9.835], [9.066, 6.73, 6.437], [4.057, 3.672, 14.09], [4.341, 6.862, 6.733], [4.889, 5.607, 5.828], [2.556, 5.712, 18.062], [9.337, 5.275, 5.755], [9.716, 3.767, 8.986], [0.212, 10.456, 12.546], [0.046, 7.358, 6.767], [4.157, 2.767, 12.724], [6.6, 3.422, 10.712], [7.828, 9.237, 7.357], [9.536, 9.402, 24.316], [9.103, 7.115, 20.019], [6.866, 2.56, 21.568], [0.149, 0.652, 24.037], [6.868, 7.651, 25.407], [5.717, 2.402, 25.846], [4.277, 2.4, 24.327], [2.908, 9.393, 25.789], [9.393, 2.322, 22.184], [0.464, 5.902, 25.852], [7.521, 4.265, 15.785], [5.717, 5.905, 25.846], [1.596, 5.72, 22.062], [3.635, 9.399, 22.066], [6.869, 4.152, 25.412], [2.907, 5.896, 25.8], [7.43, 7.303, 16.29], [0.15, 4.15, 24.04], [9.534, 2.402, 24.319], [2.7, 7.517, 21.723], [2.871, 0.65, 23.841], [5.397, 4.15, 24.03], [2.908, 2.392, 25.805], [4.141, 5.991, 22.16], [9.535, 5.902, 24.315], [3.769, 0.618, 20.11], [0.465, 2.399, 25.856], [4.52, 4.211, 20.317], [0.981, 0.417, 20.636], [2.228, 6.62, 14.897], [8.96, 0.313, 17.087], [5.318, 6.082, 20.073], [0.508, 6.542, 16.272], [5.105, 9.612, 18.231], [7.943, 0.767, 21.663], [5.398, 7.648, 24.021], [4.28, 5.898, 24.326], [2.874, 7.638, 23.841], [8.156, 2.406, 25.784], [8.375, 6.915, 18.069], [3.606, 2.409, 18.035], [9.344, 5.928, 22.238], [1.617, 7.647, 25.426], [1.615, 4.147, 25.432], [8.125, 4.152, 23.827], [8.809, 9.377, 22.038], [7.999, 7.522, 21.675], [8.124, 0.656, 23.827], [6.865, 0.652, 25.41], [1.691, 2.776, 21.366], [0.047, 2.268, 20.359], [8.156, 9.402, 25.777], [0.261, 5.989, 20.591], [6.566, 6.12, 18.509], [2.667, 0.852, 21.69], [2.872, 4.14, 23.848], [0.466, 9.4, 25.853], [4.282, 9.398, 24.318], [0.294, 2.421, 18.361], [1.617, 0.648, 25.428], [0.584, 8.446, 15.195], [0.153, 7.652, 24.032], [3.055, 4.215, 21.726], [5.717, 9.402, 25.84], [8.157, 5.906, 25.779], [4.0, 2.393, 22.227], [8.127, 7.65, 23.824], [1.062, 7.882, 20.658], [9.584, 5.405, 17.403], [5.395, 0.652, 24.025], [8.108, 4.09, 21.681], [4.915, 9.383, 20.146], [10.158, 9.723, 18.825], [3.861, 7.551, 20.052], [10.229, 5.571, 14.541], [8.958, 1.005, 19.922], [7.195, 3.403, 18.996], [4.822, 2.138, 10.586], [6.644, 2.013, 14.224], [1.981, 2.409, 16.748], [4.169, 5.571, 18.035], [8.164, 9.259, 11.864], [5.673, 5.839, 16.216], [9.657, 4.172, 20.304], [6.693, 9.507, 16.71], [8.621, 2.963, 17.44], [7.926, 8.894, 18.521], [10.083, 7.953, 17.461], [2.11, 7.195, 17.493], [1.47, 5.627, 13.167], [6.892, 5.612, 21.347], [0.338, 3.519, 12.673], [6.498, 1.671, 16.93], [8.809, 3.848, 13.951], [0.914, 6.956, 11.487], [2.921, 8.848, 15.585], [4.867, 7.885, 15.935], [2.613, 3.21, 10.292], [4.928, 0.233, 15.424], [1.194, 10.479, 17.072], [6.329, 0.214, 20.666], [6.248, 7.96, 20.848], [5.39, 2.246, 19.516], [1.925, 5.31, 19.525], [10.185, 10.444, 15.233], [7.743, 10.184, 14.473], [1.767, 4.776, 16.945], [1.784, 1.81, 12.665]]}, "structure_after_r2SCAN": {"cell_angstrom": [10.5, 10.5, 31.0], "elements": "O O O O O Si Si O Si Si Si O Si Si O O O Si O Si Si O O Si Si Si O O O O O Si O O O O O O O O Si O O O Si O O O O O O O O Si O O O Si Si O Si Si Si O Si O Si O O O O O Hf O O O Hf O Hf O O O O O O O Hf O O O Hf Hf O O O O Hf O O O O O O Hf Hf O Hf O Hf O O Hf O O Hf Hf O O Hf O Hf O Hf O Hf O Hf O O Hf O Hf O O Hf O O O O O O O Hf Hf Th O O O O Th O Th O O Th O Th Th O O O Th O O O Th O Th O O O O O O Th O Th O O Th", "tags": "101011000000111100101101001100010011001110100001010111001011010010110110211222221212112212212221212111111112222111222112211211122212121221211211111111111111111111111111111111111111", "positions_angstrom": [[9.046, 4.703, 10.108], [6.463, 9.793, 5.144], [7.804, 5.109, 12.383], [7.145, 3.904, 5.525], [4.583, 5.069, 13.626], [9.234, 0.952, 8.862], [5.062, 9.721, 5.982], [4.737, 3.018, 6.068], [2.286, 0.317, 6.062], [1.471, 7.931, 7.331], [6.609, 5.971, 8.417], [3.157, 4.156, 7.798], [5.752, 1.732, 15.368], [7.565, 4.771, 10.845], [1.285, 8.002, 8.938], [6.376, 0.326, 11.942], [5.326, 6.929, 8.043], [5.747, 4.28, 6.26], [2.411, 5.712, 9.837], [3.699, 2.698, 7.258], [9.41, 10.267, 11.55], [8.702, 1.125, 12.334], [3.79, 0.089, 5.426], [7.369, 0.697, 13.211], [8.681, 3.822, 6.093], [6.807, 9.943, 8.411], [5.405, 8.504, 11.998], [3.209, 8.042, 10.742], [4.597, 8.189, 5.872], [6.177, 4.528, 7.81], [0.676, 4.201, 8.437], [3.823, 9.075, 11.84], [8.748, 3.639, 7.713], [8.982, 10.395, 5.205], [4.783, 3.038, 15.211], [6.776, 5.938, 10.009], [1.889, 9.407, 6.773], [8.011, 6.479, 7.696], [9.768, 2.273, 9.611], [7.576, 0.863, 8.769], [2.196, 4.257, 9.132], [4.516, 2.015, 8.477], [3.153, 8.98, 13.277], [9.978, 0.842, 7.421], [9.97, 1.032, 5.805], [5.452, 10.163, 7.521], [8.366, 7.775, 5.382], [1.736, 0.881, 14.421], [2.732, 6.909, 7.078], [2.487, 3.458, 14.046], [0.962, 0.732, 5.198], [9.877, 2.376, 15.312], [9.637, 10.314, 9.942], [1.9, 7.24, 10.223], [9.45, 2.54, 5.446], [2.49, 1.681, 6.935], [3.689, 0.118, 11.26], [7.912, 9.303, 5.723], [6.655, 9.266, 11.383], [6.461, 9.222, 9.779], [9.066, 6.73, 6.437], [4.096, 3.568, 13.812], [4.341, 6.862, 6.733], [4.889, 5.607, 5.828], [2.56, 5.527, 17.736], [9.337, 5.275, 5.755], [9.716, 3.773, 8.991], [0.292, 10.272, 12.337], [0.046, 7.358, 6.767], [4.243, 2.528, 12.58], [6.737, 3.379, 10.703], [7.828, 9.237, 7.357], [9.356, 9.216, 23.787], [9.03, 6.98, 19.55], [6.679, 2.283, 21.234], [-0.031, 0.466, 23.507], [6.688, 7.465, 24.878], [5.536, 2.215, 25.317], [4.097, 2.214, 23.797], [2.728, 9.207, 25.259], [9.215, 2.156, 21.667], [0.284, 5.716, 25.323], [7.59, 4.212, 15.532], [5.537, 5.719, 25.317], [1.431, 5.578, 21.615], [3.517, 9.208, 21.561], [6.688, 3.966, 24.883], [2.727, 5.71, 25.271], [7.452, 7.203, 15.833], [-0.03, 3.964, 23.51], [9.353, 2.216, 23.79], [2.568, 7.337, 21.203], [2.691, 0.464, 23.312], [5.217, 3.964, 23.501], [2.728, 2.206, 25.276], [3.982, 5.826, 21.649], [9.355, 5.716, 23.786], [3.653, 0.422, 19.607], [0.284, 2.213, 25.327], [4.469, 4.063, 19.865], [0.874, 0.203, 20.221], [2.378, 6.466, 14.739], [8.933, 0.061, 16.742], [5.247, 5.926, 19.57], [0.558, 6.426, 15.957], [4.855, 9.361, 17.677], [7.787, 0.56, 21.165], [5.218, 7.462, 23.492], [4.099, 5.712, 23.796], [2.694, 7.452, 23.311], [7.975, 2.219, 25.255], [8.321, 6.766, 17.604], [3.647, 2.259, 17.618], [9.201, 5.716, 21.693], [1.436, 7.461, 24.896], [1.435, 3.961, 24.903], [7.944, 3.966, 23.298], [8.696, 9.188, 21.519], [7.854, 7.316, 21.173], [7.944, 0.47, 23.298], [6.685, 0.466, 24.88], [1.572, 2.568, 20.98], [-0.04, 2.055, 19.991], [7.975, 9.216, 25.248], [0.13, 5.783, 20.128], [6.542, 5.925, 18.012], [2.581, 0.669, 21.205], [2.692, 3.953, 23.319], [0.285, 9.213, 25.324], [4.101, 9.212, 23.789], [0.272, 2.26, 18.009], [1.437, 0.462, 24.898], [0.75, 8.297, 14.9], [-0.028, 7.466, 23.502], [2.91, 4.079, 21.171], [5.537, 9.216, 25.31], [7.976, 5.719, 25.25], [3.892, 2.217, 21.672], [7.946, 7.463, 23.295], [0.946, 7.698, 20.11], [9.634, 5.26, 17.151], [5.215, 0.466, 23.495], [7.886, 3.848, 20.979], [4.768, 9.192, 19.611], [10.084, 9.466, 18.555], [3.75, 7.366, 19.548], [10.396, 5.464, 14.249], [8.86, 0.829, 19.46], [7.222, 3.398, 18.994], [5.016, 2.007, 10.522], [6.827, 1.978, 14.045], [1.916, 2.256, 16.439], [4.162, 5.432, 17.585], [8.243, 9.088, 11.719], [5.693, 5.719, 15.715], [9.633, 3.966, 19.768], [6.685, 9.386, 16.355], [8.654, 2.999, 17.255], [7.798, 8.693, 18.145], [10.003, 7.846, 17.009], [2.057, 7.031, 17.298], [1.721, 5.536, 12.945], [6.75, 5.48, 20.925], [0.442, 3.412, 12.447], [6.544, 1.713, 16.781], [8.979, 3.768, 13.722], [0.917, 7.003, 11.461], [2.978, 8.739, 15.491], [4.951, 7.774, 15.489], [2.596, 3.134, 10.261], [5.039, 0.32, 15.145], [1.22, 10.278, 16.81], [6.227, 0.016, 20.061], [6.129, 7.795, 20.32], [5.288, 2.075, 19.156], [1.989, 5.066, 19.224], [10.225, 10.234, 15.012], [7.778, 10.042, 14.229], [1.746, 4.61, 16.645], [1.831, 1.673, 12.392]]}, "run_times": ["melt and quench of 2 cells with the learned potential PET-MAD, 64 runs (180 atoms): 2,198 to 5,347 s each on 4 vCPUs (AMD EPYC, Intel Xeon).", "r²SCAN relaxation, 127 runs (180 atoms): 214 to 1,680 s each on 16 vCPUs (AMD EPYC, Intel Xeon).", "HSE06 single point, 4 runs (180 atoms): 546 to 1,137 s each on 16 vCPUs (AMD EPYC, Intel Xeon)."]}